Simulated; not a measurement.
{"formula": "NaNdO2", "space_group": "I4_1/amd", "property": "surface energy and band edges", "of": {"face": "(0 0 1)", "termination": "O, with NaNd at 0.33 Å beneath it as cut"}, "method": {"name": "r²SCAN on a slab, with HSE06 for the band edges that are marked so", "program": "our DFT code", "known_error": "In our tests on ten faces, ionisation energies were on average 0.4 eV off in HSE06 and 0.8 in r²SCAN, and up to 1.1 and 1.7 too low (MgO), and seven faces' affinities 0.3 and 0.4 eV off on average, and up to 0.9 and 1.2; the surface energy is untested."}, "notes": ["The band edges are the crystal's own, and leave out the face's states in the gap.", "The cut breaks 8.9 Na–O (3.07 Å) and 8.9 Nd–O (2.41 Å) bonds per nm², for the two new faces together.", "The band edges leave out the 4f levels of Nd, which may really lie in the gap and set the ionisation energy or the affinity.", "The slab is bare and stoichiometric. A learned potential (PET-OMat) chose its cut and starting positions, from which r²SCAN relaxed it, with its middle held. A reconstruction may have been missed.", "The remaining notes are on the crystal's structure and ground state.", "Nd is calculated as trivalent, with its 4f electrons held in the core, so their moment and levels are left out. Its PAW file is pslibrary's, regenerated with an added f projector that was set by agreement with VASP.", "The gap in r²SCAN is usually too narrow, but the 4f levels that are left out, above all Pr's and Tb's, can really lie inside a wide gap, and make the real one narrower still."], "caution": "Some of these results are doubtful; see the notes after them.", "structure": {"origin_choice": 2, "cell": {"a": 4.748, "c": 10.958}, "sites": [["Na", "4a", 0, 0.75, 0.125], ["Nd", "4b", 0, 0.25, 0.375], ["O", "8e", 0, 0.25, 0.1552]], "relaxed_in": "r²SCAN", "starting_structure": "a calculated one from the Materials Project", "slab": {"atoms": 32, "thickness_A": 21.9, "surface_cell": {"a": 4.75, "b": 4.75, "gamma": 90.0}}}, "values": {"surface_energy_J_per_m2": 0.7, "ionisation_energy_eV": 4.35, "electron_affinity_eV": 0.31, "ionisation_energy_hse06_eV": 4.97, "electron_affinity_hse06_eV": 0.05, "gap_at_face_eV": 2.84, "filled_surface_states_above_valence_top_eV": 0.59, "empty_surface_states_below_conduction_bottom_eV": 0.61, "tensile_surface_stress_averaged_over_directions_N_per_m": 1.2, "outer_atoms_move_out_from_slab_middle_A": {"O": -0.24}}, "ground_state": {"method": "r²SCAN", "program": "our DFT code", "energy_above_hull_meV_per_atom": 0, "magnetic_order_without_4f_moments": "none"}, "notes_on_the_results": {"notes": ["The lowest of the face's empty states lies only 0.92 eV under the vacuum level, and so may reach well outside the face.", "The remaining notes are on the crystal's structure and ground state.", "Learned potentials relaxed some other structures of this formula and put them higher, and DFT didn't calculate them, so one may still be lower."]}, "run_times": {"this_property": ["The learned potential PET-OMat, first guess at the structure, which DFT may not use (8 atoms): 8 s on 4 vCPUs (AMD EPYC).", "The learned potential PET-OMat, screening and relaxations of candidate slabs, 3 runs (at most 128 atoms): from 38 s (1 face) to 6.3 min (12 faces) on 16 vCPUs, summing to 8.0 min.", "Our DFT code, r²SCAN relaxation in a fixed cell, 2 runs (cell with vacuum): 33 s (40 atoms, 8 k-points, 5 steps) and 49 s (24 atoms, 16 k-points, 6 steps) on 4 vCPUs.", "Our DFT code, r²SCAN relaxation in a fixed cell, 4 runs (cell with vacuum): from 13 s (24 atoms, 16 k-points, 5 steps) to 36 s (64 atoms, 8 k-points, 5 steps) on 16 vCPUs (AMD EPYC), summing to 86 s.", "Our DFT code, r²SCAN single point, 10 runs: from 7 s (8 atoms, 150 k-points) to 74 s (24 atoms, 25 k-points, cell with vacuum) on 4 vCPUs, summing to 3.9 min.", "Our DFT code, r²SCAN single point, 2 runs (cell with vacuum): 16 s (40 atoms, 25 k-points) and 23 s (64 atoms, 10 k-points) on 16 vCPUs (AMD EPYC).", "Our DFT code, r²SCAN single point with band energies, 3 runs (cell with vacuum): from 18 s (32 atoms, 25 k-points, bands at 28 k-points) to 52 s (64 atoms, 10 k-points, bands at 18 k-points) on 16 vCPUs (AMD EPYC), summing to 98 s.", "Our DFT code, r²SCAN single point with band energies (8 atoms, 75 k-points, bands at 1 k-point): 6 s on 4 vCPUs (AMD EPYC).", "Our DFT code, HSE06 single point with band energies (8 atoms, 75 k-points, bands at 2 k-points): 25 s on 16 vCPUs (AMD EPYC).", "Our DFT code, HSE06 single point, 3 runs (cell with vacuum): from 66 s (24 atoms, 9 k-points) to 6.9 min (40 atoms, 6 k-points) on 16 vCPUs (AMD EPYC), summing to 11 min.", "Together these used 6.4 vCPU-hours.", "These runs were for 3 cuts of its faces together."]}}